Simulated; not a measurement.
{"formula": "Ge2ON2", "space_group": "Cmc2_1", "property": "large polarons", "method": {"name": "r²SCAN, by Fröhlich's model and Feynman's solution of it, from the band masses, the Born charges and the vibrations at Γ", "program": "our DFT code", "known_error": "In our tests on six simple semiconductors and halides, the electrons' coupling lay within 20% of the value that follows from measurements in five (listed by Devreese, arXiv:cond-mat/0004497) and was half of it in CuCl (whose measured phonon we took from memory), and holes, edges of d or f bands and compounds of Pb, Bi or Po weren't tested."}, "notes": ["Masses are in electron masses, at the polar phonons' energy from each band edge, and α is the Fröhlich coupling. The model leaves out short-range forces, which can trap a carrier whatever its α.", "Here k is in the reciprocal vectors of the cell that is given.", "The remaining notes are on the crystal's structure and ground state.", "The gap in r²SCAN is typically 20 to 30% too narrow, by our tests."], "caution": "The crystal's structure or ground state is in some doubt; see the notes after the results.", "structure": {"cell": {"a": 9.33, "b": 5.775, "c": 5.124}, "sites": [["Ge", "8b", 0.1751, 0.1542, 0], ["O", "4a", 0, 0.2404, 0.0817], ["N", "8b", 0.2083, 0.1283, 0.6508]], "relaxed_in": "r²SCAN", "starting_structure": "a measured one from the Crystallography Open Database"}, "values": {"electron_frohlich_coupling": 0.915, "electron_polaron_binding_meV": 75, "electron_polaron_mass_m_e": 0.39, "hole_frohlich_coupling": 2.58, "hole_polaron_binding_meV": 218, "hole_polaron_mass_m_e": 4.6, "mean_longitudinal_polar_phonon_meV": 81}, "ground_state": {"method": "r²SCAN", "program": "our DFT code", "energy_above_hull_meV_per_atom": 4, "magnetic_order": "none"}, "notes_on_the_results": {"notes": ["ε∞ is 3.83 and ε₀ is 7.10, and 1/ε∞ − 1/ε₀, as a mean over directions, is 0.120. The longitudinal polar modes that screen most lie between 37 and 118 meV. One mean stands for them only roughly.", "Electrons, at Γ: the conductivity mass is 0.33, and α uses ⟨√m⟩² = 0.33. Summed over the polar modes, α is 0.91, and with a mean phonon of 81 meV the length √(ħ/2mω) is 12.0 Å. The polaron is bound by 75.2 meV, and its mass is 0.39.", "Holes, at a point near k = (1, 0.07, 0): the conductivity mass is 2.5, and α uses ⟨√m⟩² = 2.6. Summed over the polar modes, α is 2.58, and with a mean phonon of 82 meV the length √(ħ/2mω) is 4.3 Å. The polaron is bound by 218 meV, and its mass is 4.6. With the band's anisotropy, the coupling adds to the polaron's mass, to first order, as α = 3.04 would in a round band. By direction and band, the masses run from about 1.4 to 7.7 or more, so one mass stands for them only roughly. So heavy a carrier, with so short a length, may really be a small polaron, which this model doesn't describe. The band is no ellipsoid, and by a rough estimate its warping could change the polaron's mass by a tenth to a fifth.", "Each band within 0.12 eV of an edge is calculated out to 0.4 Å⁻¹ from it, and interpolated smoothly between the calculated directions. The conductivity mass is from the carriers' mean squared speed in those bands, by Boltzmann's weights. Their kT is set to two fifths of the phonons' energy, so that a parabolic band's current would be carried at that energy.", "For the coupling and the range of masses, a band is taken as a parabola in each direction, which understates α and the polaron's mass where it flattens further out. Where it doesn't reach the phonons' energy, the parabola is fitted where it comes nearest to that, and is rough. In the coupling, a split-off band counts by its Boltzmann factor at 300 K, or is left out if it's over 0.04 eV away and flat in some direction. A polaron's mass is the conductivity mass times the factor that Feynman's whole solution gives for the ellipsoid that best fits its band.", "The remaining notes are on the crystal's structure and ground state.", "Only estimates put some other structures of this formula higher, so one may still be lower. They rest partly on a stored DFT result in VASP's r²SCAN, shifted by a fit to the scale of our DFT code's r²SCAN, and partly on structures that a learned potential relaxed, and DFT didn't."]}, "run_times": {"this_property": ["Our DFT code, r²SCAN DFPT Γ-point phonons, permittivity and Born charges with their ground state (10 atoms, 72 k-points, further k-points of its own for the field's response): 11 s on 16 vCPUs (AMD EPYC).", "Our DFT code, r²SCAN single point with band energies, 4 runs (10 atoms, 72 k-points): from 6 s (bands at 1 k-point) to 43 s (bands at 169 k-points) on 4 vCPUs, summing to 79 s.", "Together these used 8.2 vCPU-minutes."]}}